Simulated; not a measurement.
{"property": "capture of carriers at a defect's level", "host": "Hf₀.₅Zr₀.₅O₂ in hafnia's polar orthorhombic form, with Hf and Zr in alternate (001) planes", "formula": "HfZrO4", "space_group": "Pc", "defect": "Ge on a site of Hf", "symbol": "Ge_Hf", "level": "(-1/-2)", "series": ["Capture at the levels of Ge_Hf in Hf₀.₅Zr₀.₅O₂ in hafnia's polar orthorhombic form, with Hf and Zr in alternate (001) planes", "Capture at the (-1/-2) level of Ge_Hf in Hf₀.₅Zr₀.₅O₂ in hafnia's polar orthorhombic form, with Hf and Zr in alternate (001) planes, alone and with a neighbouring defect", "Capture at the (-1/-2) level of defects on a site of Hf in Hf₀.₅Zr₀.₅O₂ in hafnia's polar orthorhombic form, with Hf and Zr in alternate (001) planes", "Capture at the (-1/-2) level of Ge on a cation's site, in several hosts"], "method": "Every value is calculated by DFT, and not measured, in our plane-wave PAW DFT code. Each is under its method's name: the screened hybrid HSE06; DD-r²SCAN, which is r²SCAN with a share of 1/ε∞ = 0.205 of unscreened exact exchange; the middle-range hybrid HISS; or plain r²SCAN, whose gap is too narrow. The cell has 144 sites, on r²SCAN's lattice, with one mean-value k-point and smooth cutoffs centred on 510 eV (HSE06 and HISS) and 540 eV (DD-r²SCAN and r²SCAN). Each charge's start came from a search of many sites, shapes and spins in r²SCAN and HSE06. HSE06 relaxed those starts. To find two states that a downhill path joins, one charge's structure is then given the other charge and relaxed. Each method relaxed both states at those spins, and followed each along the line through the minima, with closed shells kept unpolarised. Lower electronic states were searched for at both minima's structures, and not at the other points. The points take a looser SCF tolerance than the default, which moved a test's energy by under 0.2 meV. Where the carrier leaves its orbital on the defect, the difference of the two curves is extended as a straight line. Levels have Kumagai and Oba's correction (Phys. Rev. B 89, 195205), and count from that method's own band edges. The ions beyond the cell are added, as a second vibration that a point charge displaces, to the relaxation energies, Huang–Rhys factors, light, barriers and cross-sections. Cross-sections follow Alkauskas, Yan and Van de Walle (Phys. Rev. B 90, 075202), on each method's anharmonic curves. All take HSE06's electron–phonon coupling with the bands within 26 meV of the edge, uncorrected for the cell's charge, and a point charge's Sommerfeld factor at HSE06's harmonic mean mass. That analysis is by our own code. There is no spin–orbit coupling, dispersion term, vibrational entropy or narrowing of the gap by vibrations.", "lab_check": {"result": "This kind missed most of the marks that were set before it was compared with measurements. Only its levels passed. The figures are HSE06's, mostly for Si, Ge and GaN, and no gate oxide or silicon nitride was checked.", "levels": "Passed in HSE06 and DD-r²SCAN, and missed in the other two. 55 of 57 were found, and missed by 0.13 eV on average (10% of the gap), and by up to 0.67. DD-r²SCAN's missed by 0.13, HISS's by 0.18 and r²SCAN's by 0.28. Differences within a host missed by 0.14 eV, which is 90% of their mean size, though those over 0.2 eV had the right sign in 93% of pairs. The only three in oxides (Ga₂O₃ and ZnO) were all about 0.4 eV too shallow (34 to 71% of their depth). HSE06's gaps of GaN and AlN are 8% too narrow, and the other hybrids' 5 to 16% too wide. Oxides' gaps may be further off.", "relaxation_energies": "Missed. 20 were too large by 0.17 eV on average (53% of the measured mean), as an offset and not a factor, and the other hybrids' were larger still. In GaN about 0.07 eV of that comes from how the measured ones are defined. Changes within a host were good to 28%, and those over 0.1 eV had the right sign in 96% of pairs. Ten phonon energies were 37% too low, largely as they leave out the ions beyond the cell.", "light": "Missed. All 16 energies were too low, by 0.45 eV on average (17%; DD-r²SCAN's missed by 12% and HISS's by 11%) and by up to 1.3 in ZnO, though changes over 0.2 eV within a host all had the right sign. Ten widths in GaN were within 11% on average, but their order was unreliable.", "cross_sections": "Missed badly. 30 of 44 got a value. The 16 that release under three times their relaxation energy were off by a median factor of 10, and by up to 10⁵. The other 14 were off by a median factor of about 6,000, and by up to 10¹⁰ or more, nearly all too low, as were all 7 at attractive centres.", "barriers": "Missed. The cross-sections' own had a value for only 11, which missed by 0.02 eV on average, or as much as their size. Of the 16 classical barriers on the curves, 8 were under 0.1 eV, and the rest were 0.12 to 2.3 eV. So a high barrier or a small cross-section here doesn't show that the real capture is slow."}, "known_error": "A random sample, of 69 levels of 25 defects, was repeated in HSE06 in a cell about twice as large, at one k-point. In gaps over 2 eV the levels moved by 0.3% of the gap on average, the relaxation energies by 1.5% of their mean and the barriers by 5% of theirs. In narrower gaps those were 1.3%, 7% and 27%, the last mostly in a few cases. Cross-sections typically moved under twofold, but at worst by over 10⁵ (in Ge). By the later, fuller set of those repeats, about one in nine distances between the minima, and one in seven Huang–Rhys factors, moved by 10% or more. Searching 26 crossings in all coordinates changed their barriers by about 20% of their mean, and lowered 5 by over 0.1 eV. In a small cell, VASP's HSE06 repeated 172 sums of the two relaxation energies to 0.3% of their mean in the wider gaps, and to 0.5% in the narrower. In one more it ended in another electronic state, and was 55% higher. A barrier that rests on an extended curve is rough. Searching 47 defects again, with three times the random moves, found a state that was over 0.1 eV lower at 5 of their 154 stable charges (3%), all in oxides.", "definitions": "Q is the mass-weighted distance along the straight line from the higher charge's minimum (x = 0) to the lower's (x = 1). A charge's relaxation energy is its energy at the other's structure above its own minimum. Its phonon energy is from the cell's curvature along Q about that minimum, and its Huang–Rhys factor counts the phonons in its relaxation. A barrier on the curves is the least classical energy at which the two states meet, with the carrier at its band's edge. Tunnelling or a crossing off the line can make a real activation energy far lower, and a repulsive centre's field adds to it. Marcus's is (released − λ)²/4λ, for the mean relaxation energy λ, where the two are within twofold. A capture is inverted if it releases more than the final charge's relaxation energy. Light's energies are vertical ones, between the level and that band's edge. They're given where they lie in the gap and both charges keep the carrier on the defect, and don't show that it glows. A width is at half height, for a Gaussian. It takes one vibration along the line for all those in the cell, and so is narrower than they would give wherever soft and stiff ones both take part. A cross-section is for direct capture by many phonons alone, into one final structure, and is the coefficient over √(3kT/m), with the density-of-states mass. It leaves out capture through excited or hydrogen-like states, other vibrations, Auger capture and light, so a real one can be far larger. The carrier is taken to be in its band, though many oxides trap holes by themselves. A host's atom between the sites, with an empty site beside it, has sometimes just swung aside by about 1 Å, with its bonds whole. A small v is a vacancy.", "notes_with_values_in_HSE06_unless_they_name_another_method": ["In this host HSE06 traps a hole with no defect, about 0.35 eV from its band's edge. So a defect binds one only by as much as its level is deeper than that.", "Some of these results are doubtful; see the notes after them."], "band_gap_eV": {"HSE06": 5.62, "DD-r²SCAN": 6.33, "HISS": 6.49, "r²SCAN": 4.47}, "level_above_valence_band_eV": {"HSE06": 3.6, "DD-r²SCAN": 4.1, "HISS": 4.28, "r²SCAN": 2.91}, "distance_between_the_minima_u½Å": {"HSE06": 2.17, "DD-r²SCAN": 2.21, "HISS": 2.19, "r²SCAN": 2.16}, "longest_move_of_an_atom_Å": {"HSE06": 0.17, "DD-r²SCAN": 0.16, "HISS": 0.15, "r²SCAN": 0.17}, "part_of_each_relaxation_energy_from_ions_beyond_the_cell_eV": 0.29, "states": [{"charge": -1, "net_spin_μB": 1, "structure_in_HSE06": "One Ge lies 0.37 Å from a 7-fold site of Hf, with 5 O at 1.86 to 2.39 Å.", "relaxation_energy_eV": {"HSE06": 1.28, "DD-r²SCAN": 1.32, "HISS": 1.42, "r²SCAN": 1.16}, "phonon_energy_meV": {"HSE06": 45, "DD-r²SCAN": 45, "HISS": 47, "r²SCAN": 42}, "Huang_Rhys_factor": {"HSE06": 26.0, "DD-r²SCAN": 27.0, "HISS": 27.0, "r²SCAN": 24.0}}, {"charge": -2, "net_spin_μB": 0, "structure_in_HSE06": "One Ge lies on a 7-fold site of Hf, with 5 O at 1.96 to 2.54 Å.", "relaxation_energy_eV": {"HSE06": 1.26, "DD-r²SCAN": 1.29, "HISS": 1.38, "r²SCAN": 1.14}, "phonon_energy_meV": {"HSE06": 41, "DD-r²SCAN": 41, "HISS": 43, "r²SCAN": 39}, "Huang_Rhys_factor": {"HSE06": 27.0, "DD-r²SCAN": 28.0, "HISS": 29.0, "r²SCAN": 25.0}}], "electron_capture": {"reaction": "Ge_Hf(-1) + e⁻ → Ge_Hf(-2)", "centre": "repulsive", "energy_released_eV": {"HSE06": 2.02, "DD-r²SCAN": 2.23, "HISS": 2.21, "r²SCAN": 1.56}, "barrier_on_the_curves_eV": {"r²SCAN": 0.05}, "Marcus's_barrier_eV": {"HSE06": 0.11, "DD-r²SCAN": 0.16, "HISS": 0.12, "r²SCAN": 0.04}, "emitted_light_eV": {"HSE06": 0.76, "DD-r²SCAN": 0.94, "HISS": 0.83, "r²SCAN": 0.42}, "its_width_at_0_K_eV": {"HSE06": 0.58, "DD-r²SCAN": 0.58, "HISS": 0.61}, "absorbed_light_that_frees_the_carrier_eV": {"HSE06": 3.3, "DD-r²SCAN": 3.55, "HISS": 3.63, "r²SCAN": 2.72}, "direct_multiphonon_cross_section_at_300_K_cm²": {"HSE06": 8.3e-19, "DD-r²SCAN": 1.8e-19, "HISS": 6.5e-19, "r²SCAN": 7.2e-18}, "its_range_among_the_hybrids_in_decades": 0.7, "in_HSE06": {"coupling_eV_per_u½Å": 0.01, "coupling_taken_at": "Ge_Hf(-2)", "Sommerfeld_factor_at_300_K": 0.015, "coefficient_at_300_K_cm³_per_s": 7.2e-12, "cross_section_cm²": {"150 K": 1.4e-19, "450 K": 2.4e-18}, "its_activation_energy_near_300_K_eV": 0.07}}, "hole_capture": {"reaction": "Ge_Hf(-2) + h⁺ → Ge_Hf(-1)", "centre": "attractive", "energy_released_eV": {"HSE06": 3.6, "DD-r²SCAN": 4.1, "HISS": 4.28, "r²SCAN": 2.91}, "Marcus's_barrier_eV": {"HSE06": 1.07, "DD-r²SCAN": 1.5, "HISS": 1.48, "r²SCAN": 0.67}, "emitted_light_eV": {"HSE06": 2.32, "DD-r²SCAN": 2.78, "HISS": 2.87, "r²SCAN": 1.74}, "its_width_at_0_K_eV": {"HSE06": 0.58, "DD-r²SCAN": 0.59, "HISS": 0.62, "r²SCAN": 0.55}, "absorbed_light_that_frees_the_carrier_eV": {"HSE06": 4.85, "DD-r²SCAN": 5.39, "HISS": 5.66, "r²SCAN": 4.05}, "doubts_on_the_cross_section": "An attractive centre often captures much faster through its hydrogen-like states.", "direct_multiphonon_cross_section_at_300_K_cm²": {"HSE06": 1e-24, "DD-r²SCAN": "under 1e-24", "HISS": "under 1e-24", "r²SCAN": 6.9e-21}, "in_HSE06": {"coupling_eV_per_u½Å": 0.015, "coupling_taken_at": "Ge_Hf(-1)", "Sommerfeld_factor_at_300_K": 18.0, "coefficient_at_300_K_cm³_per_s": 7.7e-18, "cross_section_cm²": {"150 K": "under 1e-24", "450 K": 2.2e-23}}}, "agreement_between_methods": {"the_level_lies": {"in the gap's upper half": "HSE06, DD-r²SCAN, HISS and r²SCAN"}, "the_lower_barrier_on_the_curves_is": {"the electron's": "HSE06, DD-r²SCAN, HISS and r²SCAN"}, "the_electron's_capture_is": {"inverted": "HSE06, DD-r²SCAN, HISS and r²SCAN"}, "the_hole's_capture_is": {"inverted": "HSE06, DD-r²SCAN, HISS and r²SCAN"}, "range_of_λ_among_the_hybrids_as_percent_of_its_mean": 10}, "atoms_in_HSE06": {"orbital_that_takes_the_carrier": "By Löwdin's projections at x = 0.5 and one k-point, which can make like atoms differ, it has 50% on Ge1 (mostly s), 8% on O2 (mostly p), 6% on O4 (mostly p) and 6% on O3 (mostly p), and 2% on the half of the atoms that is furthest from the defect.", "bonds_and_near_distances_that_change_most_Å_from_-1_to_-2": ["O1–Ge1 1.855 → 2.048", "O3–Ge1 1.931 → 2.085", "O4–Ge1 2.304 → 2.455", "O2–Ge1 1.856 → 1.961", "Zr2–O2 2.194 → 2.089", "Zr1–O1 2.212 → 2.131"], "columns": "atom | place at x = 0, in Å from the defect's middle | move to x = 1, in Å | moments at x = 0 and 1, in μB | Bader charges likewise", "nearest_atoms": ["Ge1 | 0.00 0.00 0.00 | -0.06 -0.05 -0.10 | 0.44 0.00 | 1.95 1.45", "O1 | 0.42 0.71 1.66 | 0.04 0.01 0.06 | 0.04 0.00 | -1.36 -1.35", "O4 | -1.53 -1.30 1.13 | -0.10 -0.10 0.09 | 0.09 0.00 | -1.33 -1.34", "O5 | 1.20 -1.71 1.17 | 0.03 -0.08 0.06 | 0.04 0.00 | -1.35 -1.35", "O6 | 1.12 -1.87 -1.51 | 0.06 -0.05 -0.03 | 0.04 0.00 | -1.36 -1.36", "Zr1 | 2.22 -0.36 2.40 | -0.04 0.00 -0.01 | 0.01 0.00 | 2.73 2.72", "Zr2 | -0.41 2.35 -2.67 | -0.01 0.01 0.01 | 0.01 0.00 | 2.73 2.72"]}, "curves_in_HSE06": {"columns": "x | Q in u½Å | the cell's energy in eV above its own minimum, of Ge_Hf(-1) | of Ge_Hf(-2). Brackets mark a point that the curve leaves out, as one charge's electrons are changing their state there or before it, and a dash one that wasn't obtained.", "points": ["-1.42 | -3.09 | 2.579 | (4.857)", "-1.05 | -2.29 | 1.406 | (3.724)", "-0.71 | -1.54 | 0.614 | 2.702", "-0.36 | -0.78 | 0.154 | 1.773", "0.00 | 0.00 | 0.000 | 0.971", "0.25 | 0.54 | 0.068 | 0.547", "0.50 | 1.09 | 0.264 | 0.242", "0.75 | 1.63 | 0.575 | 0.060", "1.00 | 2.17 | 0.990 | 0.000", "1.38 | 3.00 | 1.795 | 0.135", "1.81 | 3.93 | 2.904 | 0.590", "2.26 | 4.90 | 4.256 | 1.387", "2.74 | 5.96 | (5.838) | 2.584"]}, "host_crystal": {"primitive_cell_Å": ["0.0000 5.0511 0.0000", "-0.0077 0.0000 5.0781", "5.2654 0.0000 -0.0080"], "supercell_matrix": [[-2, 1, -1], [1, -2, -1], [-1, -2, 1]], "nearest_image_Å": 12.5, "means_over_directions_in_r²SCAN": {"optical_permittivity": 4.88, "static_permittivity": 23.6, "mean_longitudinal_optical_phonon_meV": 83}, "masses_of_one_band_and_valley_in_HSE06": {"electron": {"density_of_states": 1.8, "harmonic_mean": 1.8}, "hole": {"density_of_states": 2.5, "harmonic_mean": 1.7}}}, "notes_on_the_results": {"notes_with_values_in_HSE06_unless_they_name_another_method": ["Ge_Hf(-1) is never the lowest charge (a negative U), by at least 0.29 eV: 0 and -2 are equal at 3.89 eV from the valence band's edge."]}, "run_times": ["HSE06 relaxation and search for lower electronic states in our DFT code, 3 runs (144 atoms): 25 to 31 s each on one H100.", "HSE06 in our DFT code: both charges' relaxations, the points of both curves, and the searches for lower electronic states (144 atoms): 200 s on one H100.", "HSE06 relaxation of the perfect supercell, and band edges in the primitive cell, in our DFT code (144 atoms): 24 s on one H200.", "HSE06 electron–phonon couplings with the band edges in our DFT code (144 atoms): 139 s on one H100.", "DD-r²SCAN in our DFT code: both charges' relaxations, the points of both curves, and the searches for lower electronic states (144 atoms): 237 s on one H100.", "DD-r²SCAN relaxation of the perfect supercell, and band edges in the primitive cell, in our DFT code (144 atoms): 24 s on one H200.", "HISS in our DFT code: both charges' relaxations, the points of both curves, and the searches for lower electronic states (144 atoms): 250 s on one H100.", "HISS relaxation of the perfect supercell, and band edges in the primitive cell, in our DFT code (144 atoms): 34 s on one H200.", "r²SCAN in our DFT code: both charges' relaxations, the points of both curves, and the searches for lower electronic states (144 atoms): 875 s on 32 vCPUs (AMD EPYC 9755).", "r²SCAN relaxation of the perfect supercell, and band edges in the primitive cell, in our DFT code (144 atoms): 17 s on 32 vCPUs (AMD EPYC)."]}